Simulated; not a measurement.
{"fragment": "CHC(O)CHC(O)O", "formula": "C4H2O3", "face": "Rh(100)", "about": "Part of a network of reactions for the thermal atomic layer deposition of Rh on itself. The slab was cut from the crystal at rev-vdW-DF2's lattice (a = 3.811 Å), and is 7.6 Å thick, with its lowest 60% of atoms held. In rev-vdW-DF2 its surface energy is 14% above that of the lowest face that was tried, (111). In rev-vdW-DF2's tests of this slab with Cl, CO and an adatom, a finer k-mesh than the energies' moved an energy of adsorption by up to 0.01 eV (0.6%), a wider cell (where the site was the same) by 0.007 eV (0.4%), and more held layers by 0.02 eV (1.1%), where the percentages are of those energies' mean size.", "method": "Plane-wave PAW DFT. rev-vdW-DF2 made the structures and vibrations, from starts that learned potentials proposed, and r²SCAN+rVV10, optB88-vdW and RPBE are single points on those structures. optB88-vdW is close kin to rev-vdW-DF2, so their agreement shows little, and RPBE has no dispersion, so it binds large fragments too weakly. A star marks what is adsorbed. Each fragment is alone in its cell on a clean face, where a film that grows is crowded and rough. Energies are electronic, with no zero-point energy unless they say so. The slab is Rh80, with its lowest 48 atoms held, in a cell of 1.16 nm² by 25 Å, with a dipole correction. Its k-mesh is 2×2 shifted for structures and 3×3 for energies, which are extrapolated from a Gaussian smearing of 0.2 eV. Each energy had a search for lower electronic states. rev-vdW-DF2's also tested for a magnet, and the other methods have spin only where it found one. Free molecules and solids were relaxed in rev-vdW-DF2 too, in cells and meshes of their own, and each method has one cutoff for them and the slab. Atoms count as bonded within 1.22 times the sum of their covalent radii plus 0.1 Å, and hollows of different stacking aren't told apart. Wavenumbers are with the slab held still, so by the reduced mass the stretch of a bond to one of its atoms is too low, by up to about half where that atom is much the lighter.", "search": "The learned potential PET-MAD relaxed 112 starts, which were made by docking it at random sites. It then tried 96 changes to the lowest. Another learned potential relaxed 144 more starts. DFT relaxed 3 of the proposed structures.", "known_errors": ["Against 9 binding energies of H, O and small molecules on Ru, Rh and Ir, derived from measurements, the mean absolute error was 0.33 eV (29% of the mean size) in rev-vdW-DF2, 0.49 (43%) in r²SCAN+rVV10, 0.33 (29%) in optB88-vdW and 0.29 (25%) in RPBE. In rev-vdW-DF2, all of them were too strong. RPBE's error is mostly that of NH₃ and two alkanes, which it binds too weakly or not at all. In rev-vdW-DF2, 7 differences between them of over 0.2 eV (0.61 on average) were 25% off, and 100% had the right sign. So rev-vdW-DF2 missed our pass mark (0.2 eV and 25%, with differences under 50% off and 85% right in sign). Trends between faces are barely tested. No measured case had a halogen, a precursor or a large ligand, or was on Mo or a compound.", "A random 75 early fragments were searched again, about three times as hard and from another seed. In rev-vdW-DF2 that found a state over 0.1 eV lower (3% of a mean formation energy) in 6 of them, by at most 0.8 eV. The larger ones among them had had about 50 to 65 starts on PET-MAD, where later ones have 112."], "first_starts_that_became_something_else_on_PET-MAD": {"CC(O)CHC(O)O* + H*": 10, "cyclo[C(O)CH(C(O)2)CH]*": 1, "CHC(O)CC(O)O* + H*": 1}, "formation_energy_eV": {"reaction": "4 CH4(g) + 3 H2O(g) → CHC(O)CHC(O)O* + 10 H2(g)", "rev-vdW-DF2": 4.65, "r²SCAN+rVV10": 4.94, "optB88-vdW": 4.54, "RPBE": 7.09, "range": "2.55 eV, 48% of their mean size (0.40 eV without RPBE)", "signs": "agree"}, "in_rev-vdW-DF2": {"bonded": "C to 2 Rh (×2); O to 1 Rh (×2); C to 1 Rh; O to 2 Rh", "bonds_to_the_slab_Å": {"C1–Rh(s)": [2.01, 2.02], "C3–Rh(s)": [2.46, 2.52], "O4–Rh(s)": [2.08], "C5–Rh(s)": [2.14], "O8–Rh(s)": [2.14, 2.17], "O9–Rh(s)": [2.11]}, "own_bonds_Å": {"C1–H2": 1.1, "C1–C3": 1.49, "C3–O4": 1.31, "C3–C5": 1.45, "C5–H6": 1.09, "C5–C7": 1.47, "C7–O8": 1.34, "C7–O9": 1.28}, "bader_charge_e": -1.2, "bader_charges_e": {"C1": -0.21, "H2": 0.07, "C3": 0.68, "O4": -1.01, "C5": -0.1, "H6": 0.09, "C7": 1.34, "O8": -1.02, "O9": -1.06}, "work_function_eV": {"clean": 5.37, "with_it": 5.34}, "d_band_centre_of_the_bonded_atoms_when_clean_eV": -1.69, "largest_move_of_a_slab_atom_Å": 0.21, "wavenumbers_cm-1": "122 147 202 277 300 308 321 380 412 451 489 567 605 625 671 719 813 841 902 1051 1171 1196 1229 1298 1368 2943 3072", "poses_and_their_eV_above_it_on_the_structures_mesh": [["C to 2 Rh (×2); O to 1 Rh (×2); C to 1 Rh; O to 2 Rh", 0.0], ["C to 2 Rh; C to 1 Rh (×3); O to 1 Rh (×2); O to 2 Rh", 0.26], ["C to 2 Rh; C to 1 Rh (×2); O to 1 Rh; O to 2 Rh", 0.41]], "structure_Å": "C1 0.00 0.00 1.57; H2 0.70 -0.09 2.42; C3 -1.43 0.19 1.94; O4 -2.16 -0.88 2.14; C5 -2.02 1.50 2.15; H6 -2.97 1.54 2.68; C7 -1.33 2.78 1.97; O8 -0.03 2.83 1.67; O9 -1.98 3.88 2.14; Rh(s) 0.48 1.39 0.18; Rh(s) 0.40 -1.25 0.06; Rh(s) -2.35 1.46 0.04; Rh(s) -2.34 -1.27 0.11; Rh(s) 0.45 4.19 0.05; Rh(s) -2.36 4.19 0.09"}, "run_times": ["a search for a fragment's poses with the learned potential PET-MAD (89 atoms): 733 s on 16 vCPUs (AMD EPYC).", "relaxations with a learned potential, and not DFT (89 atoms): 21 s on one shared H100.", "rev-vdW-DF2 relaxation of a slab, 4 runs (80 to 89 atoms): 67 to 118 s each on 16 vCPUs (AMD EPYC, Intel Xeon).", "rev-vdW-DF2 single point on a slab, with a search for lower electronic states, 3 runs (80 to 89 atoms): 36 to 509 s each on 16 vCPUs (AMD EPYC).", "r²SCAN+rVV10 single point on a slab, with a search for lower electronic states, 2 runs (80 to 89 atoms): 157 to 424 s each on 16 vCPUs (AMD EPYC, Intel Xeon).", "optB88-vdW single point on a slab, with a search for lower electronic states, 2 runs (80 to 89 atoms): 105 to 129 s each on 16 vCPUs (AMD EPYC, Intel Xeon).", "RPBE single point on a slab, with a search for lower electronic states, 2 runs (80 to 89 atoms): 59 to 153 s each on 16 vCPUs (AMD EPYC, Intel Xeon).", "rev-vdW-DF2 force constants of an adsorbate by finite differences in the DFT code, 2 runs (89 atoms): 694 to 1,571 s each on 16 vCPUs (AMD EPYC, Intel Xeon)."]}